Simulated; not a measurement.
{"formula": "TlMnCl3", "space_group": "Pm-3m", "property": "relaxed structure and ground state", "method": {"name": "PBEsol", "program": "dft", "in_general": "The crystal is relaxed with density functional theory in a plane-wave PAW code, using PBEsol, a GGA functional, with spin. DFT starts from a learned potential's guess (PET-MAD or PET-OMat) where that lies near the starting structure, and from the starting structure too where the guess goes far. A few collinear magnetic orders are tried wherever a moment survives, and the relaxation keeps the starting symmetry unless such an order lowers it. All this is at 0 K, for perfectly ordered crystals, without zero-point energy, spin–orbit coupling, a Hubbard U or long-range dispersion forces.", "caveats": ["Spin–orbit coupling, which is left out, may narrow this gap. In our tests on 202 insulators with thallium, pooled over methods from PBE and r²SCAN to hybrids and G₀W₀, it took 0.15 eV off the gap in the median, and up to 1.0."]}, "structure": {"cell": {"a": 4.911}, "sites": [["Tl", "1a", 0, 0, 0], ["Mn", "1b", 0.5, 0.5, 0.5], ["Cl", "3c", 0, 0.5, 0.5]], "relaxed_in": "PBEsol", "starting_structure": "a calculated one from the Materials Project", "before_relaxation": {"space_group": "Pm-3m", "cell": {"a": 5.069}, "sites": [["Tl", "1a", 0, 0, 0], ["Mn", "1b", 0.5, 0.5, 0.5], ["Cl", "3c", 0, 0.5, 0.5]]}}, "values": {"volume_Å3_per_atom": 23.69, "density_g_per_cm3": 5.13, "formation_energy_eV_per_atom": -1.036, "band_gap_eV": 2.21, "least_direct_gap_eV": 2.21, "magnetic_order": "antiferromagnetic", "net_spin_moment_μB_per_formula_unit": 0.0, "largest_atomic_spin_moment_μB": 4.14}, "notes_on_the_results": {"notes": ["Relaxed TlMnCl₃: space group Pm-3m, 5 atoms in the primitive cell, 23.69 Å³ per atom, 5.13 g/cm³", "Neighbours: Tl has 12 Cl at 3.47 Å [TlCl₁₂ cuboctahedron]. Mn has 6 Cl at 2.46 Å [MnCl₆ octahedron]. Cl has 2 Mn at 2.46 Å (180° apart) and 4 Tl at 3.47 Å.", "Formation energy: −1.036 eV per atom, from hcp Tl (space group P6_3/mmc), α-Mn (space group I-43m, taken as ferrimagnetic, unlike the real metal) and Cl₂ molecules.", "Magnetism: antiferromagnetic, with no net moment. Spins are opposed in all of the Mn–Mn pairs at 4.91 Å and in none at 6.95 Å. The spins form alternating (111) layers, 2.8 Å apart. The pairs that Cl bridges at over 140° are Mn–Cl–Mn at 4.91 Å (180°), all opposed. The moments within atomic spheres, whose radii are about 0.4 of each atom's shortest bond and so grow with it, are Mn ±4.14 μB.", "This is the lowest state found from four collinear starts. On the structure relaxed from parallel spins, rougher runs with fewer k-points give the states these energies in meV per Mn, by the share of Mn–Mn pairs that are opposed: this order (all at 4.95 Å), −142; 2/3 at 4.95 Å, −105; 1/3 at 4.95 Å, −58; parallel, 0. With each relaxed and with the full k-points, this state lies 149 meV per Mn below parallel spins.", "Band gap (PBEsol): 2.21 eV, direct. That is in the zone of the magnetic cell, which is twice as large as the crystal's primitive cell and folds its bands. Spin–orbit coupling, which is left out, may narrow this gap. In our tests on 202 insulators with thallium, pooled over methods from PBE and r²SCAN to hybrids and G₀W₀, it took 0.15 eV off the gap in the median, and up to 1.0."]}, "run_times": {"this_calculation": ["The learned potential PET-OMat, first guess at the structure, which DFT may not use (5 atoms): 7 s on 4 vCPUs (AMD EPYC).", "PBEsol single point, 8 runs (spin-polarised): from 3 s (10 atoms, 4×4×4 k-mesh, light settings) to 5 s (5 atoms, 432 k-points) on 4 vCPUs (AMD EPYC), summing to 28 s.", "PBEsol relaxation, 5 runs (spin-polarised): from 4 s (5 atoms, 256 k-points, 2 steps) to 6 s (10 atoms, 6×6×6 k-mesh, 2 steps) on 4 vCPUs (AMD EPYC), summing to 27 s.", "PBEsol single point with band energies, 2 runs (10 atoms, 6×6×6 k-mesh, spin-polarised): 5 s (bands at 3 k-points) and 6 s (bands at 20 k-points) on 4 vCPUs (AMD EPYC).", "Together these used 4.9 vCPU-minutes."]}}